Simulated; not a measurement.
{"formula": "PbTiO3", "space_group": "P4mm", "property": "the band gap in LAK, TASK, mTASK or HLE17, semilocal stand-ins for a hybrid", "method": {"name": "a meta-GGA made for gaps, starting from the crystal as relaxed in r²SCAN", "program": "VASP 6.6.1", "settings": {"functional": "HLE17"}, "run_in": "HLE17", "in_general": "Each meta-GGA is self-consistent on the ground state's structure and magnetic order, without spin–orbit coupling. In our tests against measured gaps, mean errors for s–p semiconductors and wide-gap insulators were: TASK +0.1 and −0.5 eV, mTASK +0.4 and +0.5, LAK −0.2 and −2.4, HLE17 −0.3 and −1.7, and r²SCAN −0.6 and −2.5. All were low for oxides with empty d shells, and TASK averaged −0.7 in oxides and fluorides. VASP gives the levels, and our own scripts find the band edges. Any check in GPAW calls Libxc through a wrapper of our own for LAK and HLE17, and makes some of its PAW files afresh.", "caveats": ["HLE17's authors scaled its exchange and correlation empirically, partly to match semiconductors' measured band gaps, and this crystal may have been among those used."]}, "values": {"band_gap_in_HLE17_in_eV": 1.99, "excess_of_the_least_direct_gap_over_the_band_gap_in_HLE17_in_eV": 0.88}, "structure": {"cell": {"a": 3.842, "c": 4.486}, "sites": [["Pb", "1a", 0, 0, 0], ["Ti", "1b", 0.5, 0.5, 0.4515], ["O", "1b", 0.5, 0.5, 0.8397], ["O", "2c", 0.5, 0, 0.3486]], "relaxed_in": "r²SCAN", "starting_structure": "a measured one from the Crystallography Open Database"}, "notes_on_the_results": {"notes": ["Band gap in HLE17, by VASP, on the structure that r²SCAN gave: 1.99 eV, indirect, from X to Z. The least direct gap is 2.86 eV, at a point near k = (0.08, 0.02, 0.5). Here k is in the reciprocal axes of the conventional cell.", "Band gap in r²SCAN itself, by our DFT code in the ground state: 2.15 eV, indirect, from X to Z."]}, "run_times": {"this_calculation": ["VASP, HLE17 ground state and band-edge search (5 atoms, 150 k-points): 91 s on 16 vCPUs (AMD EPYC)."]}}